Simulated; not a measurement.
{"series": "on several surfaces: first SiMe₃(NMe₂) dissociates at its bond to NMe₂; and in this step the fragment gives Me to the face", "what_changes": "the surface", "about": "These values are gathered from the members' own records, and the series may have further members that aren't given here. A pair of members is compared in the methods that have both. The methods disagree on it if two put it in opposite orders, each by more than any stated margin, and it's otherwise too close to tell if one is within that margin. Signs are counted likewise. A percentage is null where the mean size is within the margin. Agreement between methods doesn't show that they're right.", "quantities": [{"quantity": "the barrier from the lowest earlier minimum on the surface to the saddle, in eV", "methods_and_checks": [{"for": ["bare Al(111)", "bare Cu(111)", "bare Ir(111)", "bare Mo(110)", "bare Pt(111)", "bare Ru(0001)", "bare Ta(110)", "bare W(110)"], "about": "Plane-wave PAW DFT on slabs in the DFT code, with no zero-point terms. A learned potential proposed the structures, r²SCAN+rVV10 converged them, and any other method is a single point on those. This sort of step hasn't been checked against measurements. Where 17 of our saddles' energies from the gas were set against experiments, mostly for small molecules on silicon and metals, r²SCAN+rVV10 was off by 0.38 eV on average (70% of their mean size), and too low in 16. On the same structures the error was 0.30 eV (55%) in rev-vdW-DF2, 0.28 eV (51%) in RPBE. RPBE has no dispersion term, so can put a state that dispersion binds, as it does a large adsorbed molecule, far too high. The methods' agreement is therefore also counted without it."}, {"for": ["bare Co(0001)", "bare Rh(111)"], "about": "Plane-wave PAW DFT on slabs in the DFT code, with no zero-point terms. A learned potential proposed the structures, r²SCAN+rVV10 converged them, and any other method is a single point on those. This sort of step hasn't been checked against measurements. Where 17 of our saddles' energies from the gas were set against experiments, mostly for small molecules on silicon and metals, r²SCAN+rVV10 was off by 0.38 eV on average (70% of their mean size), and too low in 16. On the same structures the error was 0.30 eV (55%) in rev-vdW-DF2, 0.28 eV (51%) in RPBE. The methods' agreement is therefore also counted without them."}], "members": [{"member": "bare Al(111)", "note": "Its own record lists a doubt.", "r²SCAN+rVV10": 1.3, "rev-vdW-DF2": 1.17, "RPBE": 1.33}, {"member": "bare Co(0001)", "r²SCAN+rVV10": 0.45, "rev-vdW-DF2": 0.42, "RPBE": 0.56}, {"member": "bare Cu(111)", "r²SCAN+rVV10": 1.09, "rev-vdW-DF2": 1.12, "RPBE": 1.26}, {"member": "bare Ir(111)", "r²SCAN+rVV10": 0.34, "rev-vdW-DF2": 0.41, "RPBE": 0.64}, {"member": "bare Mo(110)", "r²SCAN+rVV10": 0.5, "rev-vdW-DF2": 0.49, "RPBE": 0.6}, {"member": "bare Pt(111)", "note": "Its own record lists a doubt.", "r²SCAN+rVV10": 0.53, "rev-vdW-DF2": 0.57, "RPBE": 0.72}, {"member": "bare Rh(111)", "note": "Its own record lists a doubt.", "r²SCAN+rVV10": 0.08, "rev-vdW-DF2": 0.12, "RPBE": 0.35}, {"member": "bare Ru(0001)", "r²SCAN+rVV10": 0.16, "rev-vdW-DF2": 0.17, "RPBE": 0.23}, {"member": "bare Ta(110)", "note": "No path was found."}, {"member": "bare W(110)", "r²SCAN+rVV10": 0.48, "rev-vdW-DF2": 0.46, "RPBE": 0.49}], "agreement": {"margin": 0.03, "rev-vdW-DF2 against r²SCAN+rVV10": {"on_each_member's_sign": {"agree": 9, "disagree": 0}, "on_each_pair's_order": {"agree": 32, "disagree": 0, "too_close_to_tell": 4}, "mean_difference": 0.0, "mean_absolute_difference_as_percent_of_the_mean_size": 7.7, "mean_absolute_difference_in_changes_between_members_as_percent_of_their_mean_size": 14.4}, "RPBE against r²SCAN+rVV10": {"on_each_member's_sign": {"agree": 9, "disagree": 0}, "on_each_pair's_order": {"agree": 29, "disagree": 4, "too_close_to_tell": 3}, "mean_difference": 0.139, "mean_absolute_difference_as_percent_of_the_mean_size": 25.4, "mean_absolute_difference_in_changes_between_members_as_percent_of_their_mean_size": 27.0}}}, {"quantity": "the largest rise on the whole way from the reactants to the products, any desorption included, in eV", "methods_and_checks": [{"for": ["bare Al(111)", "bare Cu(111)", "bare Ir(111)", "bare Mo(110)", "bare Pt(111)", "bare Ru(0001)", "bare Ta(110)", "bare W(110)"], "about": "Plane-wave PAW DFT on slabs in the DFT code, with no zero-point terms. A learned potential proposed the structures, r²SCAN+rVV10 converged them, and any other method is a single point on those. This sort of step hasn't been checked against measurements. Where 17 of our saddles' energies from the gas were set against experiments, mostly for small molecules on silicon and metals, r²SCAN+rVV10 was off by 0.38 eV on average (70% of their mean size), and too low in 16. On the same structures the error was 0.30 eV (55%) in rev-vdW-DF2, 0.28 eV (51%) in RPBE. RPBE has no dispersion term, so can put a state that dispersion binds, as it does a large adsorbed molecule, far too high. The methods' agreement is therefore also counted without it."}, {"for": ["bare Co(0001)", "bare Rh(111)"], "about": "Plane-wave PAW DFT on slabs in the DFT code, with no zero-point terms. A learned potential proposed the structures, r²SCAN+rVV10 converged them, and any other method is a single point on those. This sort of step hasn't been checked against measurements. Where 17 of our saddles' energies from the gas were set against experiments, mostly for small molecules on silicon and metals, r²SCAN+rVV10 was off by 0.38 eV on average (70% of their mean size), and too low in 16. On the same structures the error was 0.30 eV (55%) in rev-vdW-DF2, 0.28 eV (51%) in RPBE. The methods' agreement is therefore also counted without them."}], "members": [{"member": "bare Al(111)", "note": "Its own record lists a doubt.", "r²SCAN+rVV10": 1.3, "rev-vdW-DF2": 1.17, "RPBE": 1.33}, {"member": "bare Co(0001)", "r²SCAN+rVV10": 0.45, "rev-vdW-DF2": 0.42, "RPBE": 0.56}, {"member": "bare Cu(111)", "r²SCAN+rVV10": 1.09, "rev-vdW-DF2": 1.12, "RPBE": 1.26}, {"member": "bare Ir(111)", "r²SCAN+rVV10": 0.34, "rev-vdW-DF2": 0.41, "RPBE": 0.64}, {"member": "bare Mo(110)", "r²SCAN+rVV10": 0.5, "rev-vdW-DF2": 0.49, "RPBE": 0.6}, {"member": "bare Pt(111)", "note": "Its own record lists a doubt.", "r²SCAN+rVV10": 0.53, "rev-vdW-DF2": 0.57, "RPBE": 0.72}, {"member": "bare Rh(111)", "note": "Its own record lists a doubt.", "r²SCAN+rVV10": 0.08, "rev-vdW-DF2": 0.12, "RPBE": 0.35}, {"member": "bare Ru(0001)", "r²SCAN+rVV10": 0.16, "rev-vdW-DF2": 0.17, "RPBE": 0.23}, {"member": "bare Ta(110)", "note": "No path was found."}, {"member": "bare W(110)", "r²SCAN+rVV10": 0.48, "rev-vdW-DF2": 0.46, "RPBE": 0.49}], "agreement": {"margin": 0.03, "rev-vdW-DF2 against r²SCAN+rVV10": {"on_each_member's_sign": {"agree": 9, "disagree": 0}, "on_each_pair's_order": {"agree": 32, "disagree": 0, "too_close_to_tell": 4}, "mean_difference": 0.0, "mean_absolute_difference_as_percent_of_the_mean_size": 7.7, "mean_absolute_difference_in_changes_between_members_as_percent_of_their_mean_size": 14.4}, "RPBE against r²SCAN+rVV10": {"on_each_member's_sign": {"agree": 9, "disagree": 0}, "on_each_pair's_order": {"agree": 29, "disagree": 4, "too_close_to_tell": 3}, "mean_difference": 0.139, "mean_absolute_difference_as_percent_of_the_mean_size": 25.4, "mean_absolute_difference_in_changes_between_members_as_percent_of_their_mean_size": 27.0}}}, {"quantity": "the reaction energy, in eV", "methods_and_checks": [{"for": ["bare Al(111)", "bare Cu(111)", "bare Ir(111)", "bare Mo(110)", "bare Pt(111)", "bare Ru(0001)", "bare Ta(110)", "bare W(110)"], "about": "Plane-wave PAW DFT on slabs in the DFT code, with no zero-point terms. A learned potential proposed the structures, r²SCAN+rVV10 converged them, and any other method is a single point on those. This sort of step hasn't been checked against measurements. Where 17 of our saddles' energies from the gas were set against experiments, mostly for small molecules on silicon and metals, r²SCAN+rVV10 was off by 0.38 eV on average (70% of their mean size), and too low in 16. On the same structures the error was 0.30 eV (55%) in rev-vdW-DF2, 0.28 eV (51%) in RPBE. RPBE has no dispersion term, so can put a state that dispersion binds, as it does a large adsorbed molecule, far too high. The methods' agreement is therefore also counted without it."}, {"for": ["bare Co(0001)", "bare Rh(111)"], "about": "Plane-wave PAW DFT on slabs in the DFT code, with no zero-point terms. A learned potential proposed the structures, r²SCAN+rVV10 converged them, and any other method is a single point on those. This sort of step hasn't been checked against measurements. Where 17 of our saddles' energies from the gas were set against experiments, mostly for small molecules on silicon and metals, r²SCAN+rVV10 was off by 0.38 eV on average (70% of their mean size), and too low in 16. On the same structures the error was 0.30 eV (55%) in rev-vdW-DF2, 0.28 eV (51%) in RPBE. The methods' agreement is therefore also counted without them."}], "members": [{"member": "bare Al(111)", "note": "Its own record lists a doubt.", "r²SCAN+rVV10": 0.29, "rev-vdW-DF2": 0.16, "RPBE": 0.29}, {"member": "bare Co(0001)", "r²SCAN+rVV10": -0.1, "rev-vdW-DF2": -0.09, "RPBE": 0.02}, {"member": "bare Cu(111)", "r²SCAN+rVV10": 0.73, "rev-vdW-DF2": 0.83, "RPBE": 0.93}, {"member": "bare Ir(111)", "r²SCAN+rVV10": -0.45, "rev-vdW-DF2": -0.38, "RPBE": -0.23}, {"member": "bare Mo(110)", "r²SCAN+rVV10": -0.31, "rev-vdW-DF2": -0.27, "RPBE": -0.15}, {"member": "bare Pt(111)", "note": "Its own record lists a doubt.", "r²SCAN+rVV10": -0.47, "rev-vdW-DF2": -0.38, "RPBE": -0.26}, {"member": "bare Rh(111)", "note": "Its own record lists a doubt.", "r²SCAN+rVV10": -0.23, "rev-vdW-DF2": -0.21, "RPBE": 0.03}, {"member": "bare Ru(0001)", "r²SCAN+rVV10": -0.29, "rev-vdW-DF2": -0.26, "RPBE": -0.12}, {"member": "bare Ta(110)", "r²SCAN+rVV10": -0.72, "rev-vdW-DF2": -0.57, "RPBE": -0.45}, {"member": "bare W(110)", "r²SCAN+rVV10": -0.42, "rev-vdW-DF2": -0.32, "RPBE": -0.23}], "agreement": {"margin": 0.03, "rev-vdW-DF2 against r²SCAN+rVV10": {"on_each_member's_sign": {"agree": 10, "disagree": 0}, "on_each_pair's_order": {"agree": 42, "disagree": 0, "too_close_to_tell": 3}, "mean_difference": 0.048, "mean_absolute_difference_as_percent_of_the_mean_size": 18.5, "mean_absolute_difference_in_changes_between_members_as_percent_of_their_mean_size": 18.2}, "RPBE against r²SCAN+rVV10": {"on_each_member's_sign": {"agree": 8, "disagree": 0, "too_close_to_tell": 2}, "on_each_pair's_order": {"agree": 40, "disagree": 0, "too_close_to_tell": 5}, "mean_difference": 0.18, "mean_absolute_difference_as_percent_of_the_mean_size": 44.9, "mean_absolute_difference_in_changes_between_members_as_percent_of_their_mean_size": 18.5}}}]}